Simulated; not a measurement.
{"formula": "Ca5AgGa2", "space_group": "I4/mcm", "property": "electric field gradients and quadrupole couplings", "method": {"name": "r²SCAN", "program": "dft", "known_error": "In our tests on 74 crystals, 83 quadrupole couplings of various elements lay typically 10% from the measured ones, and within 25% four times in five, though small ones can be far off."}, "notes": ["The gradients are for atoms at rest. Vzz is the tensor's principal value of largest size. A coupling is the size of eQVzz/h, for the isotope's tabulated quadrupole moment Q (Stone, IAEA, INDC(NDS)-0833, 2021). A site's number counts its element's sites in the structure's order."], "caution": "Some of these results are doubtful; see the notes after them.", "structure": {"cell": {"a": 8.051, "c": 14.5}, "sites": [["Ca", "4c", 0, 0, 0], ["Ca", "16l", 0.171, 0.671, 0.1406], ["Ag", "4a", 0, 0, 0.25], ["Ga", "8h", 0.3829, 0.8829, 0]], "relaxed_in": "r²SCAN", "starting_structure": "a calculated one from the Alexandria database"}, "values": {"sites": {"Ca1": {"Vzz_1e21_V_per_m2": 3.31, "asymmetry": 0.0, "isotope": "43Ca", "quadrupole_coupling_size_MHz": 3.26, "highest_NQR_line_MHz": 0.699}, "Ca2": {"Vzz_1e21_V_per_m2": -0.91, "asymmetry": 0.44, "isotope": "43Ca", "quadrupole_coupling_size_MHz": 0.897, "highest_NQR_line_MHz": 0.189}, "Ag": {"Vzz_1e21_V_per_m2": -1.09, "asymmetry": 0.0}, "Ga": {"Vzz_1e21_V_per_m2": 3.82, "asymmetry": 0.75, "Vzz_axis": "along c", "isotope": "69Ga", "quadrupole_coupling_size_MHz": 15.8, "highest_NQR_line_MHz": 8.61}}}, "ground_state": {"method": "r²SCAN", "program": "dft", "energy_above_hull_meV_per_atom": 15, "magnetic_order": "none"}, "notes_on_the_results": {"notes": ["By Löwdin's projections, Ga's p orbital along the axis of Vzz holds 0.99 electrons, and the two across it 0.93 each on average. These counts move charge from anions to cations, so they compare only between sites with like neighbours, and to about 0.03 electron. In our tests an imbalance of under 0.2 electron followed the gradient poorly.", "At Ca1, Ca2 and Ag, a coarser mesh of k-points may change the gradient by up to a quarter, or by 0.04 × 10²¹ V/m² where it is small."]}, "run_times": {"this_property": ["r²SCAN single point with electric field gradients (16 atoms, 432 k-points): 15 s on 16 vCPUs (AMD EPYC).", "r²SCAN single point with electric field gradients (16 atoms, 200 k-points): 29 s on 4 vCPUs (AMD EPYC).", "r²SCAN single point (16 atoms, 200 k-points): 49 s on 4 vCPUs (AMD EPYC).", "Together these used 9.2 vCPU-minutes."]}}